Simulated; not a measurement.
{"film": "Al3Ta", "face": "Al₃Ta(110)", "precursor": "TaCl5", "co_reactants": ["AlH(CH3)2"], "about": "A calculated cycle of thermal atomic layer deposition (ALD), in growth on one face of the film itself, so it says nothing of nucleation on another material. Its values are calculated, and use a measurement only where they say so. The precursor and the process may never have been tried, and volatility wasn't calculated. * marks an adsorbed species, (g) a gas and (s) a solid. Formulas show which atoms are joined, and no multiple bonds.", "caveat": "In rev-vdW-DF2's tests of this slab with Cl, CO and an adatom, a finer k-mesh than the energies' moved an energy of adsorption by up to 0.01 eV (0.7%), a wider cell (where the site was the same) by 0.01 eV (0.6%), and more held layers by 0.04 eV (2.3%), where the percentages are of those energies' mean size.", "series": ["Thermal ALD on Al₃Ta(110) with AlH(CH3)2, in which the metal's precursor changes", "Thermal ALD on Al₃Ta(110) from TaCl5, in which the co-reactant changes", "Thermal ALD from TaCl5 and AlH(CH3)2, in which the film or its face changes"], "conditions": "Single AlH(CH3)2 units are in equilibrium with larger molecules, which are taken to land as such units with no barrier.", "method": {"slab": "The slab was cut from the crystal at rev-vdW-DF2's lattice (a = 3.846, c = 8.550 Å), and is 8.1 Å thick, with its lowest 57% of atoms held and Al outermost. In rev-vdW-DF2 it had the lowest surface energy of 23 endings of 9 low-index faces that aren't polar, each in its smallest cell, at chemical potentials midway between those of the film's equilibria with its two neighbouring solids.", "dft": "Plane-wave PAW DFT in our DFT code. Each adsorbed fragment and each step was calculated alone on a slab about 11 to 14 Å wide. Learned potentials proposed poses and paths, and rev-vdW-DF2 gave the structures and the adsorbates' harmonic vibrations. r²SCAN+rVV10, optB88-vdW and RPBE are single points on those. optB88-vdW is close kin to rev-vdW-DF2, so their agreement shows little. RPBE has no dispersion, and can leave a molecule unbound on those structures, which acts as a false barrier to its landing, so its kinetics means little for bulky precursors.", "network": "The steps were listed by rule: the loss of each ligand, the scissions of small fragments, chosen transfers of H and of ligands, and the ways to volatile products. A step outside that list may be faster. A metal complex or silane that any of our cycles doses is taken only in the pose in which it lands, even where a step makes it on the face. Some have a form that is lower by 0.2 to about 2 eV, so such a step can be far too slow. No step here joins C* to C2*, which can matter. The co-reactant by itself runs on all this cycle's steps, which depend on the precursor's ligands, so its own deposit, and whether growth counts as self-limited, can differ greatly between cycles on one face.", "rates": "Harmonic transition-state theory, on the adsorbates' own modes less a saddle's lowest, with those under 50 cm⁻¹ raised to that, and ideal gases with their full entropy. There's no tunnelling, and equivalent paths count once. Diffusion and a molecule's landing in its adsorbed state are assumed to have no barrier. An atom joins or leaves a solid, with no barrier, as a bare adatom. On a flat face a lone one usually lies well above the solid, so the last ligand may leave more easily at a real step or island. A metal atom can also do so with one of the face's O, as at a kink, and in a further run with one halogen. Either can give etching, which may or may not be real. Where DFT's layers of a compound film's own elements, or of Al or Zn, gather into islands, atoms also pass straight between those and the solids, which can speed etching as well as growth, though a step's values are a lone adatom's. Other atoms first have to leave theirs.", "simulation": "Our own mean-field rate equations, with 15 sites a nm² and nothing fitted to measurements, ran from the clean face for up to 100 cycles. Residues can go on building up for thousands, so even a growth that isn't marked as still changing may later fall, or stop. By-products never return, one with a metal, Si or B but no C or H leaves no faster than its vapour pressure in that functional allows (where it isn't also a reactant, and the calculated solids and 100 Pa of O2 can make it up; RPBE's is often many powers of ten above the others', and can give false etching), and the face keeps its structure. In a cycle, residues stay on top and block the face, and a solid that their chemical potentials favour is only noted. The precursor was also run by itself, on the steps that all its cycles on this face share, and once more with its metal's carbides, nitrides, oxides and phosphides free to grow and one atomic layer of the film within reach. Any carbon of its own can also become graphite, with no barrier, in a third such run, and in no other. In those three its own O, and its N except on a nitride, are crowded as its other fragments are. No other solid has a surface of its own, so the model can miss the growth of an oxide that ends a real window. The cycles ended sooner only where they repeated exactly, or were very slow to integrate. Any others are marked as still changing if their deposit varied by over 5% plus 0.005 atoms a nm² in the last 30, unless they swing. A swing's mean can depend on the time steps. The metal and each calculated compound of the film's two elements can grow, with no barrier to nucleation or to mixing, though a bare metal atom reaches a compound only through its pure solid, and one atomic layer of the earlier film can react in each cycle, or in the whole of a reactant's run by itself. Many windows rest on that depth. Bare foreign adatoms that are under 1e-20 a site name no solid, unless the face also holds islands of them, or bare carbon chains.", "crowding": "A fragment's binding weakens as in DFT's layers of it, or of one with the same two or more atoms other than H, and steeply beyond the densest, which a small cell can make too sharp for a large ligand. Any other, and NH3, is raised by the layer's spreading pressure times its van der Waals footprint, and if it's volatile by at most its binding. Any attraction in DFT's layers is left out, unless single atoms gather into islands. A gas with a calculated vapour pressure counts as volatile above 1e-4 Pa, a sharp switch that can itself start or stop the growth. Only this cycle's own layers lend their curves, so another cycle on this face may crowd the same fragment differently. A molecule that may lie on top of the layer takes almost no room, so one that evaporates slowly can pile up past a layer. A metal complex's saddle is raised as its reactants are, and any other by the mean of its two sides. There are no hydrogen bonds between unlike species, so NH3 and H2O are hindered too much. In 5678 of our rev-vdW-DF2 calculations of a fragment or a saddle in a layer of another, made after this rule was chosen, the mean rise was 0.52 eV, and 0.80 eV by this rule, whose mean error was 0.50 eV (77% of the rises' mean size). 40% of those layers were of O, CO, Cl or F, and 75% on pure metals. A full layer can jam, since a step's products need their whole size in it, which can give a false lack of growth. Growth can be very sensitive to those sizes: making one residue 7% smaller cut one cycle's a hundredfold, and giving fragments that differ only in H their own sizes, in place of one, moved some onsets by over 200 K, in several functionals alike. The model also assumes that H crowds only H, that bare metal atoms crowd only each other, that a co-reactant's own O, N, halogen, Si, B, Al or Zn species crowd only each other (but for O beside a halide or oxide precursor), and that all the rest crowd each other. In DFT's layers those groups do crowd each other. The assumption stands in for a real layer's defects and for reactions on top of it, so the groups' amounts can add up to more than a real face holds. One further run has a single group."}, "checks_against_measurements": ["This model missed our pass mark against published processes (70% of each outcome right, and temperatures within 50 K, better than guessing their median and 75% in order). So did an earlier version, whose cases guided its changes. It ran at its own doses, on flat faces, and is fitted to no case, but wasn't built blind to any. Growth counted, self-limited or not, at any temperature that the paper tried, unless one foreign solid stayed favoured. The figures are rev-vdW-DF2's. Its new cases are too few for a pass. Of 6 processes that grew the metal, it grew it in 3, but all of those are just old cases with one more dose. In 6 that grew an oxide or a nitride, it grew no metal, but nothing else either. For 7 precursors, its temperatures of decomposition were a mean 219 K from the published ones (42% of the absolute temperature; +162 K with its sign), or 120 K (23%; +40 K) if their carbon can become graphite, against 85 K for guessing their median. Many of the published ones are only upper bounds, and one is disputed. On the old cases, which are no test of the changes, it grew the metal in 19 of the 24 that did (RPBE in 4, and rev-vdW-DF2 in 2 if every adsorbate crowds every other), and wrongly in 3 of the 11 that didn't. It was off by 78 K (16%; +58 K) in 18 lowest reported temperatures of growth, against 47 K for guessing, and by 267 K (50%; +255 K) in 8 of decomposition, or 126 K (24%; +37 K) with graphite, against 86 K. Temperatures outside 50 to 650 °C count as those ends, and without graphite 9 of the 15 precursors didn't decompose below 650 °C. Most of the processes that grew the metal burn the ligands of Ru, Rh or Ir, and none confirms the model's growth from a chloride, or of a silicide or an aluminide.", "Against the tabulated enthalpies of 26 whole reactions of 12 precursors (halides, carbonyls and RuO₄), for each molecule of precursor, the mean absolute error was 1.57 eV (47% of the mean size) in rev-vdW-DF2, 1.59 (47%) in r²SCAN+rVV10, 1.94 (57%) in optB88-vdW and 1.76 (52%) in RPBE. Every one was too far uphill in every method, so the methods' spread doesn't show this error. VASP repeated three of them in all but RPBE, and was a further 0.05 to 0.36 eV uphill (2% to 13% of the error). In rev-vdW-DF2, 93 differences between them of over 0.3 eV (5.1 on average) were 15% off, and 95% had the right sign. So rev-vdW-DF2 missed our pass mark (0.5 eV and 15%). For 3 that burn two precursors' ligands, the mean absolute error was 5.53 eV (8.9% of the mean size) in rev-vdW-DF2, 4.46 (7.1%) in r²SCAN+rVV10, 5.67 (9.1%) in optB88-vdW and 4.88 (7.8%) in RPBE. So rev-vdW-DF2 missed our pass mark (the same).", "Against 15 barriers of small molecules on Ru, Rh, Ir and NiAl, derived from measurements (three are those of functionals that match molecular beams, one of them RPBE), the mean absolute error was 0.41 eV (46% of the mean size) in rev-vdW-DF2, 0.50 (55%) in r²SCAN+rVV10, 0.35 (39%) in optB88-vdW and 0.16 (18%) in RPBE. On average rev-vdW-DF2 put the 7 from the gas 0.56 eV (77%) too low, the 5 splittings on the surface 0.29 eV (31%) too low and the 3 recombinations 0.28 eV (22%) too high. In rev-vdW-DF2, 29 differences between them of over 0.2 eV (0.87 on average) were 58% off, and 86% had the right sign. So rev-vdW-DF2 missed our pass mark (0.2 eV and 25%, with differences under 50% off and 85% right in sign). RPBE met it. Trends between faces are barely tested. No measured case had a halogen, a precursor or a large ligand, or was on Mo or a silicide.", "Against 9 binding energies of H, O and small molecules on Ru, Rh and Ir, derived from measurements, the mean absolute error was 0.33 eV (29% of the mean size) in rev-vdW-DF2, 0.49 (43%) in r²SCAN+rVV10, 0.33 (29%) in optB88-vdW and 0.29 (25%) in RPBE. In rev-vdW-DF2, all of them were too strong. RPBE's error is mostly that of NH₃ and two alkanes, which it binds too weakly or not at all. So rev-vdW-DF2 missed our pass mark (0.2 eV and 25%, with differences under 50% off and 85% right in sign). Trends between faces are barely tested. No measured case had a halogen, a precursor or a large ligand, or was on Mo or a compound."], "this_network": {"fragments": 50, "steps": {"with a saddle": 76, "with no saddle on their lowest proposed path": 2, "with an estimated top": 3, "dropped, since a fragment of theirs falls apart by itself": 1}, "layers": 11}, "how_steps_are_given": "All are for the bare face, and count from reactants that lie apart, so crowding changes them. A rate is the constant times each reactant's coverage, and a landing's is for one site at its dose's pressure. The bonds and the prefactor are rev-vdW-DF2's, and the prefactor goes with the electronic barrier at 300 °C. The lists of fastest steps rank only scissions, chosen transfers and desorption, and not additions or most other reverse steps, which may be faster.", "cycle": {"simulation": "rev-vdW-DF2's at 150 °C", "outcome": "self-limited growth, off the film's composition, with solid TaC favoured", "its last cycle's balance for each Ta atom, to two figures, without traces but with side reactions, which an endless supply of gas can make huge": "6.7 TaCl5(g) + 5.6 [AlH(CH3)2]2(g) + 3.5 AlH(CH3)2(g) → 0.5 Ta2Al(s) + 5.7 TaCl4(g) + 5.8 Al(CH3)3(g) + 3.7 Al(CH3)2Cl(g) + 2.7 Al(CH3)Cl2(g) + 1.6 AlH(CH3)Cl(g) + 0.51 AlH2(CH3)(g) + 6.1 H2(g)", "doubt": "For its gases to leave at 150 °C, the model's crowding has to weaken their binding: TaCl4's by at least 1.6 eV. On a real face they may stay, or react in another way.", "route": "One closed route along that cycle's net flows, for one unit of Ta2Al. Others run beside it, so its net reaction needn't be the balance.", "net": {"reaction": "2 TaCl5(g) + 13/2 [AlH(CH3)2]2(g) → Ta2Al(s) + 5 Al(CH3)3(g) + 4 Al(CH3)2Cl(g) + 3 Al(CH3)Cl2(g) + 13/2 H2(g)", "electronic energy, and free energy at 200, 300 and 400 °C with each gas at 1 bar, in eV": {"rev-vdW-DF2": [0.01, -7.57, -9.04, -10.5], "r²SCAN+rVV10": [0.48, -7.11, -8.57, -10.04], "optB88-vdW": [0.67, -6.92, -8.38, -9.85], "RPBE": [-0.77, -8.36, -9.82, -11.29]}, "agreement": "The functionals agree on the sign at 300 °C, where they differ by up to 1.44 eV, or 16% of its mean size.", "by_other_methods": {"about": "Enthalpy at 298 K, partly from measurement. The gases and the solid's free atoms are in each method, in Gaussians, with rev-vdW-DF2's vibrations. The atoms condense by their elements' measured enthalpies of sublimation (CRC Handbook, 2000), and a compound forms from its elements in rev-vdW-DF2. It has no spin–orbit coupling, whose lowering of a heavy atom would put deposition further downhill. No rate or simulation uses it. Against the tabulated enthalpies of 12 reductions of gaseous halides and oxides by H₂, the mean absolute error was 0.46 eV (20% of the mean size) in ωB97M-V, 0.55 (23%) in ωB97M(2) and 0.35 (15%) in CCSD(T). So ωB97M-V missed our pass mark (0.5 eV and 15%). On the 26 reactions by which the slabs' methods were checked, the mean absolute error was 0.72 eV (21% of the mean size) in ωB97M-V, 0.85 (25%) in ωB97M(2) and 0.32 (9.4%) in CCSD(T). On the 3 that burn ligands, the mean absolute error was 1.68 eV (2.7% of the mean size) in ωB97M-V, 1.68 (2.7%) in ωB97M(2) and 0.32 (2.1%) in CCSD(T) (on the 1 that gave a value). No scored case had Rh or Ir.", "enthalpy_at_25_°C_eV": {"CCSD(T)": -1.41, "ωB97M-V": -2.05, "ωB97M(2)": -0.92}}}, "doses": [{"dose": "TaCl5", "sum": "2 TaCl5(g) + 3 AlH2(CH3)* → 3 Al(CH3)Cl2(g) + 2 TaCl2* + 3 H2(g)", "steps": [{"step": "TaCl5(g) → TaCl5*", "times": "2", "rev-vdW-DF2": [-2.3, 0.0, 3.6, 3.6, 3.6], "r²SCAN+rVV10": [-2.57, 0.0, 3.6, 3.6, 3.6], "optB88-vdW": [-2.33, 0.0, 3.6, 3.6, 3.6], "RPBE": [-0.93, 0.0, 3.6, 3.6, 3.6]}, {"step": "TaCl5* → TaCl4* + Cl*", "times": "2", "rev-vdW-DF2": [-0.96, 0.28, 9.7, 10.3, 10.6], "r²SCAN+rVV10": [-0.86, 0.36, 8.9, 9.6, 10.1], "optB88-vdW": [-0.94, 0.3, 9.6, 10.1, 10.5], "RPBE": [-0.95, 0.31, 9.5, 10.0, 10.4], "bonds_at_the_saddle": "Ta–Cl 3.08 Å", "log10_prefactor": 12.8}, {"step": "TaCl4* → TaCl3* + Cl*", "times": "2", "rev-vdW-DF2": [0.11, 0.53, 7.5, 8.5, 9.2], "r²SCAN+rVV10": [0.26, 0.66, 6.2, 7.4, 8.2], "optB88-vdW": [0.09, 0.52, 7.6, 8.6, 9.2], "RPBE": [-0.04, 0.47, 8.2, 9.1, 9.7], "bonds_at_the_saddle": "Ta–Cl 3.36 Å", "log10_prefactor": 13.2}, {"step": "TaCl3* → TaCl2* + Cl*", "times": "2", "rev-vdW-DF2": [0.03, 0.36, 9.0, 9.6, 10.1], "r²SCAN+rVV10": [0.09, 0.41, 8.5, 9.2, 9.8], "optB88-vdW": [0.01, 0.34, 9.2, 9.8, 10.3], "RPBE": [-0.15, 0.27, 9.9, 10.4, 10.8], "bonds_at_the_saddle": "Ta–Cl 3.59 Å", "log10_prefactor": 12.8}, {"step": "AlH2(CH3)* → AlH(CH3)* + H*", "times": "3", "rev-vdW-DF2": [0.7, 0.7, 6.4, 7.8, 8.7], "r²SCAN+rVV10": [0.77, 0.77, 5.8, 7.2, 8.2], "optB88-vdW": [0.73, 0.73, 6.1, 7.5, 8.5], "RPBE": [0.68, 0.68, 6.7, 8.0, 8.9], "bonds_at_the_saddle": "Al–H 3.02 Å", "log10_prefactor": 13.9}, {"step": "AlH(CH3)* + Cl* → AlH(CH3)Cl*", "times": "3", "rev-vdW-DF2": [-0.45, 0.0, 13.0, 12.9, 12.8], "r²SCAN+rVV10": [0.0, 13.0, 13.0, 12.9], "optB88-vdW": [-0.47, 0.0, 13.0, 12.9, 12.8], "RPBE": [-0.36, 0.0, 12.4, 12.3, 12.3], "bonds_at_the_saddle": "Al–Cl 3.29 Å", "log10_prefactor": 12.9}, {"step": "AlH(CH3)Cl* → Al(CH3)Cl* + H*", "times": "3", "rev-vdW-DF2": [0.64, 0.64, 7.0, 8.2, 9.1], "r²SCAN+rVV10": [0.7, 0.7, 6.4, 7.7, 8.7], "optB88-vdW": [0.66, 0.66, 6.8, 8.0, 9.0], "RPBE": [0.61, 0.61, 7.4, 8.5, 9.4], "bonds_at_the_saddle": "Al–H 2.58 Å", "log10_prefactor": 13.9}, {"step": "Al(CH3)Cl* + Cl* → Al(CH3)Cl2*", "times": "3", "rev-vdW-DF2": [-0.47, 0.04, 12.1, 12.1, 12.2], "r²SCAN+rVV10": [-0.54, 0.05, 11.9, 12.0, 12.1], "optB88-vdW": [-0.49, 0.01, 12.3, 12.3, 12.4], "RPBE": [-0.38, 0.02, 12.2, 12.3, 12.3], "bonds_at_the_saddle": "Al–Cl 5.41 Å", "log10_prefactor": 12.5}, {"step": "Al(CH3)Cl2* → Al(CH3)Cl2(g)", "times": "3", "rev-vdW-DF2": [2.01, 2.01, -3.6, 0.0, 2.5], "r²SCAN+rVV10": [2.15, 2.15, -5.0, -1.2, 1.5], "optB88-vdW": [2.0, 2.0, -3.4, 0.1, 2.6], "RPBE": [1.15, 1.15, 5.5, 7.5, 8.9], "log10_prefactor": 17.7}, {"step": "2 H* → H2*", "times": "3", "rev-vdW-DF2": [-0.18, 0.82, 4.8, 6.3, 7.4], "r²SCAN+rVV10": [-0.15, 0.85, 4.4, 6.0, 7.1], "optB88-vdW": [-0.17, 0.86, 4.4, 5.9, 7.1], "RPBE": [-0.28, 0.8, 5.0, 6.5, 7.5], "bonds_at_the_saddle": "H–H 1.22 Å", "log10_prefactor": 13.5}, {"step": "H2* → H2(g)", "times": "3", "rev-vdW-DF2": [0.06, 0.06, 11.6, 11.5, 11.5], "r²SCAN+rVV10": [0.05, 0.05, 11.6, 11.5, 11.5], "optB88-vdW": [0.07, 0.07, 11.5, 11.4, 11.4], "RPBE": [-0.01, 0.0, 12.3, 12.1, 12.0], "log10_prefactor": 12.0}]}, {"dose": "AlH(CH3)2", "sum": "13/2 [AlH(CH3)2]2(g) + 2 TaCl2* → Ta2Al(s) + 5 Al(CH3)3(g) + 4 Al(CH3)2Cl(g) + 3 AlH2(CH3)* + 7/2 H2(g)", "steps": [{"step": "[AlH(CH3)2]2(g) → 2 AlH(CH3)2*", "times": "13/2", "rev-vdW-DF2": [-1.86, 0.0, 4.8, 4.4, 2.9], "r²SCAN+rVV10": [-2.17, 0.0, 4.9, 4.8, 4.2], "optB88-vdW": [-1.74, 0.0, 4.8, 4.5, 3.1], "RPBE": [-0.67, 0.0, 4.7, 3.0, 0.6]}, {"step": "AlH(CH3)2* → Al(CH3)2* + H*", "times": "5", "rev-vdW-DF2": [0.65, 0.65, 7.3, 8.5, 9.4], "r²SCAN+rVV10": [0.77, 0.77, 6.0, 7.5, 8.5], "optB88-vdW": [0.65, 0.65, 7.4, 8.6, 9.5], "RPBE": [0.62, 0.62, 7.6, 8.8, 9.6], "bonds_at_the_saddle": "Al–H 2.29 Å", "log10_prefactor": 14.3}, {"step": "AlH(CH3)2* → AlH(CH3)* + CH3*", "times": "8", "rev-vdW-DF2": [0.29, 8.1, 9.0, 9.6], "r²SCAN+rVV10": [0.41, 0.54, 7.7, 8.7, 9.4], "optB88-vdW": [0.27, 0.53, 7.8, 8.8, 9.4], "RPBE": [0.15, 0.49, 8.2, 9.1, 9.7], "bonds_at_the_saddle": "Al–C 3.59 Å", "log10_prefactor": 13.4}, {"step": "AlH(CH3)* → AlH* + CH3*", "rev-vdW-DF2": [0.71, 0.78, 4.2, 5.6, 6.5], "r²SCAN+rVV10": [0.95, 0.95, 2.9, 4.5, 5.7], "optB88-vdW": [0.68, 0.8, 4.0, 5.4, 6.4], "RPBE": [0.72, 0.9, 2.9, 4.5, 5.6], "bonds_at_the_saddle": "Al–C 2.61 Å", "log10_prefactor": 12.5}, {"step": "Al(CH3)2* + CH3* → Al(CH3)3*", "times": "5", "rev-vdW-DF2": [-0.18, 0.13, 9.7, 9.9, 10.1], "r²SCAN+rVV10": [-0.34, 0.04, 10.7, 10.8, 10.8], "optB88-vdW": [-0.12, 0.17, 9.3, 9.6, 9.9], "RPBE": [-0.01, 0.26, 8.3, 8.8, 9.2], "bonds_at_the_saddle": "Al–C 3.39 Å", "log10_prefactor": 11.1}, {"step": "Al(CH3)3* → Al(CH3)3(g)", "times": "5", "rev-vdW-DF2": [1.18, 1.18, 6.5, 8.5, 9.9], "r²SCAN+rVV10": [1.39, 1.39, 4.2, 6.6, 8.3], "optB88-vdW": [1.12, 1.12, 7.0, 9.0, 10.3], "RPBE": [0.26, 0.26, 13.0, 13.1, 13.1], "log10_prefactor": 18.8}, {"step": "TaCl2* → TaCl* + Cl*", "times": "2", "rev-vdW-DF2": [0.41, 0.68, 5.2, 6.4, 7.3], "r²SCAN+rVV10": [0.37, 0.75, 4.4, 5.8, 6.8], "optB88-vdW": [0.38, 0.64, 5.5, 6.7, 7.5], "RPBE": [0.24, 0.65, 5.5, 6.7, 7.5], "bonds_at_the_saddle": "Ta–Cl 3.67 Å", "log10_prefactor": 12.4}, {"step": "TaCl* → Ta* + Cl*", "times": "2", "rev-vdW-DF2": [0.77, 0.92, 2.5, 4.3, 5.5], "r²SCAN+rVV10": [1.04, 1.19, -0.3, 1.9, 3.5], "optB88-vdW": [0.77, 0.91, 2.7, 4.4, 5.6], "RPBE": [0.9, 1.05, 1.2, 3.1, 4.5], "bonds_at_the_saddle": "Ta–Cl 4.01 Å", "log10_prefactor": 12.4}, {"step": "AlH(CH3)* + Cl* → AlH(CH3)Cl*", "times": "4", "values": "as above"}, {"step": "AlH(CH3)Cl* → Al(CH3)Cl* + H*", "times": "4", "values": "as above"}, {"step": "Al(CH3)Cl* + CH3* → Al(CH3)2Cl*", "times": "4", "rev-vdW-DF2": [-0.25, 0.18, 9.9, 10.2, 10.5], "r²SCAN+rVV10": [-0.37, 0.1, 10.8, 11.0, 11.1], "optB88-vdW": [-0.23, 0.22, 9.5, 9.9, 10.2], "RPBE": [-0.09, 0.3, 8.7, 9.2, 9.6], "bonds_at_the_saddle": "Al–C 3.65 Å", "log10_prefactor": 11.8}, {"step": "Al(CH3)2Cl* → Al(CH3)2Cl(g)", "times": "4", "rev-vdW-DF2": [1.51, 1.51, 2.6, 5.2, 7.1], "r²SCAN+rVV10": [1.69, 1.69, 0.7, 3.7, 5.7], "optB88-vdW": [1.48, 1.48, 3.0, 5.6, 7.3], "RPBE": [0.62, 0.62, 12.1, 13.1, 13.1], "log10_prefactor": 18.6}, {"step": "AlH* → Al* + H*", "rev-vdW-DF2": [-0.11, 0.04, 12.8, 12.8, 12.9], "r²SCAN+rVV10": [-0.16, 0.06, 12.5, 12.6, 12.7], "optB88-vdW": [-0.1, 0.03, 12.8, 12.9, 12.9], "RPBE": [-0.13, 0.03, 12.8, 12.9, 12.9], "bonds_at_the_saddle": "Al–H 2.36 Å", "log10_prefactor": 13.2}, {"step": "AlH(CH3)* + H* → AlH2(CH3)*", "times": "3", "rev-vdW-DF2": [-0.7, 0.0, 13.0, 13.1, 13.1], "r²SCAN+rVV10": [-0.77, 0.0, 13.0, 13.1, 13.1], "optB88-vdW": [-0.73, 0.0, 13.0, 13.1, 13.1], "RPBE": [-0.68, 0.0, 13.0, 13.1, 13.1], "bonds_at_the_saddle": "Al–H 3.02 Å", "log10_prefactor": 13.1}, {"step": "2 H* → H2*", "times": "7/2", "values": "as above"}, {"step": "H2* → H2(g)", "times": "7/2", "values": "as above"}, {"step": "Ta* → Ta(s)", "times": "2", "reaction_energy_eV": {"rev-vdW-DF2": -2.2, "r²SCAN+rVV10": -2.41, "optB88-vdW": -2.14, "RPBE": -2.03}}, {"step": "2 Ta(s) + Al* → Ta2Al(s)", "reaction_energy_eV": {"rev-vdW-DF2": -0.96, "r²SCAN+rVV10": -1.23, "optB88-vdW": -0.92, "RPBE": -1.01}}]}]}, "competing_reactions": {"fastest_steps_of_each_reactant_and_ligand": {"TaCl5*": [{"step": "TaCl5* + Al(CH3)2* → TaCl4* + Al(CH3)2Cl*", "rev-vdW-DF2": [-1.38, 0.02, 12.1, 12.1, 12.1], "r²SCAN+rVV10": [-1.41, 0.19, 10.2, 10.6, 10.8], "optB88-vdW": [-1.34, 0.01, 12.1, 12.1, 12.2], "RPBE": [-1.26, 0.29, 9.1, 9.7, 10.1], "bonds_at_the_saddle": "Ta–Cl 3.09 Å, Al–Cl 2.97 Å", "log10_prefactor": 12.2}, {"step": "TaCl5* → TaCl4* + Cl*", "values": "as above"}, {"step": "TaCl5* + AlH(CH3)2* → AlH(CH3)2Cl* + TaCl4*", "rev-vdW-DF2": [-0.79, 0.46, 7.2, 8.1, 8.7], "r²SCAN+rVV10": [-0.56, 6.7, 7.7, 8.4], "optB88-vdW": [-0.91, 0.44, 7.4, 8.2, 8.8], "RPBE": [-0.95, 0.64, 5.4, 6.6, 7.4], "bonds_at_the_saddle": "Ta–Cl 3.28 Å, Al–Cl 2.67 Å", "log10_prefactor": 12.2}, {"step": "TaCl5* → TaCl5(g)", "rev-vdW-DF2": [2.3, 2.3, -6.3, -2.2, 0.6], "r²SCAN+rVV10": [2.57, 2.57, -9.1, -4.5, -1.4], "optB88-vdW": [2.33, 2.33, -6.6, -2.5, 0.4], "RPBE": [0.93, 0.93, 8.4, 9.9, 10.9], "log10_prefactor": 18.0}], "AlH(CH3)2*": [{"step": "AlH(CH3)2* → AlH(CH3)* + CH3*", "values": "as above"}, {"step": "AlH(CH3)2* → Al(CH3)2* + H*", "values": "as above"}, {"step": "TaCl5* + AlH(CH3)2* → AlH(CH3)2Cl* + TaCl4*", "values": "as above"}, {"step": "AlH(CH3)2* → AlH(CH3)2(g)", "rev-vdW-DF2": [1.7, 1.7, 1.0, 4.0, 6.0], "r²SCAN+rVV10": [1.96, 1.96, -1.7, 1.8, 4.2], "optB88-vdW": [1.65, 1.65, 1.5, 4.4, 6.4], "RPBE": [1.01, 1.01, 8.3, 10.0, 11.2], "log10_prefactor": 18.9}], "CH3*": [{"step": "CH3* → CH2* + H*", "rev-vdW-DF2": [0.58, 1.52, -2.6, 0.0, 1.8], "r²SCAN+rVV10": [0.62, 1.48, -2.1, 0.3, 2.1], "optB88-vdW": [0.56, 1.65, -4.0, -1.2, 0.8], "RPBE": [0.72, 1.81, -5.6, -2.6, -0.4], "bonds_at_the_saddle": "C–H 1.67 Å", "log10_prefactor": 13.3}, {"step": "CH3* → CH3(g)", "rev-vdW-DF2": [2.13, 2.13, -6.2, -2.5, 0.1], "r²SCAN+rVV10": [1.94, 1.94, -4.2, -0.8, 1.5], "optB88-vdW": [2.14, 2.14, -6.3, -2.6, 0.0], "RPBE": [1.8, 1.8, -2.7, 0.4, 2.6], "log10_prefactor": 16.2}]}, "the_precursor_alone": {"gases_given_off_less_taken_up_per_nm2": {"TaCl5(g)": -26, "TaCl4(g)": 22, "AlCl3(g)": 11, "AlCl(g)": 0.0082}, "left_on_each_nm2": {"Cl*": 9.3}, "one_of_its_routes": "TaCl5(g) → TaCl4(g) + Cl*", "steps": [{"step": "TaCl5(g) → TaCl5*", "values": "as above"}, {"step": "TaCl5* → TaCl4* + Cl*", "values": "as above"}, {"step": "TaCl4* → TaCl4(g)", "rev-vdW-DF2": [3.34, 3.34, -16.5, -10.5, -6.3], "r²SCAN+rVV10": [3.39, 3.39, -17.1, -11.0, -6.7], "optB88-vdW": [3.31, 3.31, -16.2, -10.2, -6.1], "RPBE": [1.9, 1.9, -1.2, 2.1, 4.4], "log10_prefactor": 18.8}]}, "by_thermodynamics": {"about": "Each reactant's most favourable overall reaction by itself or with the film, whatever its rate, among the calculated solids and this network's gases, by rev-vdW-DF2's free energy at 300 °C.", "TaCl5": {"reaction": "13/15 Al3Ta(s) + TaCl5(g) → 5/3 AlCl3(s) + 14/15 Ta2Al(s)", "electronic energy, and free energy at 200, 300 and 400 °C with each gas at 1 bar, in eV": {"rev-vdW-DF2": [-2.71, -1.59, -1.38, -1.16], "r²SCAN+rVV10": [-2.96, -1.84, -1.63, -1.41], "optB88-vdW": [-3.05, -1.94, -1.72, -1.5], "RPBE": [-0.86, 0.26, 0.47, 0.69]}, "agreement": "The functionals disagree on the sign at 300 °C, where they differ by up to 2.19 eV, or 168% of its mean size."}, "AlH(CH3)2": {"reaction": "5/13 Al3Ta(s) + AlH(CH3)2(g) → 7/13 Al4C3(s) + 5/13 TaC(s) + 7/2 H2(g)", "electronic energy, and free energy at 200, 300 and 400 °C with each gas at 1 bar, in eV": {"rev-vdW-DF2": [-1.95, -2.14, -2.34], "r²SCAN+rVV10": [-0.48, -1.92, -2.11, -2.31], "optB88-vdW": [-0.63, -2.07, -2.26, -2.46], "RPBE": [0.49, -0.95, -1.15, -1.34]}}}, "decomposition_in_the_gas": {"method": "Single points in Gaussian bases in our DFT code, on PBE0-D3(BJ) structures, for the single steps that a search with the learned potential OrbMol-v2 found likeliest. Saddles have transition-state theory's rates, and bonds that break without one a ceiling, from rejoining at every collision. Surfaces, chains and routes of several steps aren't counted, and can be far faster. Against 5 measured rates of silanes' and aluminium alkyls' eliminations at high pressure, the rates were off by a mean factor of 18.1 in ωB97M-V, 19.8 in PBE0-D3(BJ) and 86.0 in r²SCAN-D4. So ωB97M-V missed our pass mark (tenfold, with differences under 50% off and 85% right in sign). No transition metal's rate was checked, nor the slowing at low pressure. These rates aren't in the simulation.", "TaCl5": {"fastest_at_400_°C": "TaCl5 → TaCl4 + Cl", "log10 of a ceiling on the calculated channels' forward rate per second at 200, 300 and 400 °C": {"ωB97M-V": [-20.1, -13.6, -9.1], "PBE0-D3(BJ)": [-21.3, -14.6, -9.9], "r²SCAN-D4": [-22.6, -15.7, -10.8], "ωB97M(2)": [-21.2, -14.5, -9.9], "CCSD(T)": [-20.7, -14.1, -9.5]}}, "AlH(CH3)2": {"fastest_at_400_°C": "AlH(CH3)2 → AlH(CH3) + CH3", "doubts": ["Some of these results are doubtful; see the notes after them."], "log10 of a ceiling on the calculated channels' forward rate per second at 200, 300 and 400 °C": {"ωB97M-V": [-20.9, -14.0, -9.5], "PBE0-D3(BJ)": [-19.9, -12.5, -7.8], "r²SCAN-D4": [-18.8, -11.5, -6.9], "ωB97M(2)": [-21.1, -13.9, -9.3], "CCSD(T)": [-20.2, -13.2, -8.7]}, "notes_on_the_results": {"doubts": ["The splitting of Al2H2(CH3)4 or Al3H3(CH3)6 isn't counted as decomposition. The total lacks their reactions with each other, and the oligomers' own channels."]}}}}, "simulated_growth": {"about": "Simulated every 25 °C. Growth is the metal's atoms a nm² in the last cycle, and counts from 0.15. That deposit may then still be changing, by tenfold or more. What one reactant deposits otherwise is named at about that share, and etching is a net loss of the metal. Such rates assume an endless supply of gas. Self-limited growth needn't be saturated, since the cycle may clear the residues that stop a reactant by itself. A window is where growth is self-limited, the metal's share of the deposit is within 9 at.% of the film's, the precursor doesn't go on depositing with its residues, and no foreign solid is named. One is named only if it's favoured at the end of every dose (in unlimited growth, of the precursor's), among the elements and the incomplete set of compounds, nearly all binary, that were calculated. The face also has to hold over one atom a nm² of each of its foreign elements, even if only in whole ligands, so a solid may be favoured within a window too. Of several, the one that gains most for each of its atoms is named, though another may be more stable. Where the cycles swing, and no solid passes that test in all of them, one that passes it in over half of them is named. The precursor's part of a deposit is its metal, and that co-reactant's is all the rest. A rise from one length to the next is steep if each usual dose's length adds over 0.15 atoms a nm², and over a quarter of the usual growth. Growth doesn't count as self-limited where that part passes 45 atoms a nm² (80 for the precursor on a metal, with a co-reactant of Si or B, or with one of Al or Zn where the precursor alone deposits under 0.15) with or after a steep rise, even if it then levels off. Where the hundredfold dose gave under 45, but over 13.5 and over 22.5 times the usual growth, a dose 1,000 times as long was run too, which counts only if its own rise is steep. All those runs start from the clean face, which a longer dose can poison sooner, so a rise can be missed. All four functionals put every checked deposition from a halide, a carbonyl or RuO4 too far uphill, by about half of its enthalpy's mean size, so a lack of growth, or etching, may be false even where they agree.", "doubt": "TaCl4 leaves as fast as its vapour pressure in the model allows at 125 to 150 °C in rev-vdW-DF2; 125 to 150 °C in r²SCAN+rVV10; 150 to 200 °C in optB88-vdW. That rate is an upper bound, and the pressure can be several powers of ten off, so any etching, onset or end of growth there is unsure. At 225 °C in optB88-vdW the cycles don't settle, but swing, and their mean is given. Such swings need the model's uniform layer, and may not be real. Near or below the simulated amounts of Cl*, DFT's layers rebuild the face or react, so their saturation is unsure, and a real face may go on reacting.", "rev-vdW-DF2": {"outcomes": {"50 to 100 °C": "no growth of Al3Ta", "125 °C": "self-limited growth, off the film's composition, with solid Ta2H (which is unstable to its elements at 300 °C, and so stands for an impure film) favoured", "150 °C": "self-limited growth, off the film's composition, with solid TaC favoured", "175 °C": "growth, off the film's composition, with solid Ta2H (which is unstable to its elements at 300 °C, and so stands for an impure film) favoured; a dose converts or removes nearly all of the main solid within reach, so the amounts may depend on that assumed depth; the co-reactant by itself, from the clean face, goes on depositing its own metal", "200 to 225 °C": "growth; a dose converts or removes nearly all of the main solid within reach, so the amounts may depend on that assumed depth; the co-reactant by itself, from the clean face, goes on depositing its own metal", "250 °C": "growth, off the film's composition; a dose converts or removes nearly all of the main solid within reach, so the amounts may depend on that assumed depth; the co-reactant by itself, from the clean face, goes on depositing its own metal", "275 to 650 °C": "the cycles deposit an excess of the co-reactant's metal, off the film's composition; a dose converts or removes nearly all of the main solid within reach, so the amounts may depend on that assumed depth; the co-reactant by itself, from the clean face, goes on depositing its own metal"}, "°C": [150, 200, 250, 300, 350], "Ta in a cycle": [0.06, 2.5, 8.3, 9.8, 13, 15], "Ta from the precursor alone": [0, 0, 0, 0, 0, 0, 0], "atoms from AlH(CH3)2 alone, in one dose after a long exposure of the clean face": [0], "atoms a nm² in a cycle with longer doses of AlH(CH3)2": {"150 °C": {"times as long": [1, 10], "Ta": [2.9, 5.0], "Al": [0.75, 15]}}, "still_changing_in_the_last_cycle": "100 °C", "at_100_°C_where_the_cycles_give_no_growth": {"left_on_each_nm2": {"AlH2(CH3)*": 8.7, "H*": 8.3, "TaCl2*": 3.6}, "most_limiting_step": "TaCl* → Ta* + Cl*, in the dose and purge of TaCl5. Its barrier on the bare face is 0.92 eV. Made ten times faster both ways, it raises the growth a few cycles later from 0.06 to 0.12, the most of 24 tried that pile up no residue. Over the last 20 of 200 more cycles the mean growth is 0.12 with that haste, and 0.056 without. It makes a bare adatom, which real growth may not need."}}, "r²SCAN+rVV10": {"outcomes": {"50 to 150 °C": "no growth of Al3Ta", "175 °C": "no growth of Al3Ta, with solid TaC favoured", "200 °C": "growth, off the film's composition, with solid TaC favoured; the co-reactant by itself, from the clean face, goes on depositing its own metal", "225 °C": "growth, off the film's composition, with solid Ta2H (which is unstable to its elements at 300 °C, and so stands for an impure film) favoured; a dose converts or removes nearly all of the main solid within reach, so the amounts may depend on that assumed depth; the co-reactant by itself, from the clean face, goes on depositing its own metal", "250 °C": "growth; a dose converts or removes nearly all of the main solid within reach, so the amounts may depend on that assumed depth; the co-reactant by itself, from the clean face, goes on depositing its own metal", "275 °C": "growth, off the film's composition; a dose converts or removes nearly all of the main solid within reach, so the amounts may depend on that assumed depth; the co-reactant by itself, from the clean face, goes on depositing its own metal", "300 to 650 °C": "the cycles deposit an excess of the co-reactant's metal, off the film's composition; a dose converts or removes nearly all of the main solid within reach, so the amounts may depend on that assumed depth; the co-reactant by itself, from the clean face, goes on depositing its own metal"}, "°C": [150, 200, 250, 300, 350], "Ta in a cycle": [0, 0, 0.6, 0.42, 2.5, 3.0, 4.8], "Ta from the precursor alone": [0, 0, 0, 0, 0, 0, 0], "atoms from AlH(CH3)2 alone, in one dose after a long exposure of the clean face": [0, 0, 0.33, 9.9, 120, 920, 5700], "where_the_film_loses_almost_only_Al,_which_can't_last": "125 °C", "at_175_°C_where_the_cycles_give_no_growth": {"left_on_each_nm2": {"AlH2(CH3)*": 8.0, "H*": 6.1, "TaCl2*": 2.1}, "most_limiting_step": "2 H* → H2*, in the dose and purge of TaCl5. Its barrier on the bare face is 0.85 eV. Made ten times faster both ways, it raises the growth a few cycles later from 0.01 to 0.089, the most of 31 tried that pile up no residue. Over the last 20 of 200 more cycles the mean growth is 0.089 with that haste, and 0.01 without."}}, "optB88-vdW": {"outcomes": {"50 to 75 °C": "no growth of Al3Ta", "100 °C": "no growth of Al3Ta, with solid Ta2H (which is unstable to its elements at 300 °C, and so stands for an impure film) favoured", "125 °C": "self-limited growth, off the film's composition, with solid Ta2H (which is unstable to its elements at 300 °C, and so stands for an impure film) favoured", "150 °C": "self-limited growth, off the film's composition, with solid TaC favoured", "175 °C": "self-limited growth, off the film's composition, with solid Ta2H (which is unstable to its elements at 300 °C, and so stands for an impure film) favoured", "200 °C": "growth, off the film's composition; a dose converts or removes nearly all of the main solid within reach, so the amounts may depend on that assumed depth; the deposit rises steeply with a longer dose of AlH(CH3)2, to several layers", "225 to 275 °C": "growth; a dose converts or removes nearly all of the main solid within reach, so the amounts may depend on that assumed depth; the co-reactant by itself, from the clean face, goes on depositing its own metal", "300 to 650 °C": "the cycles deposit an excess of the co-reactant's metal, off the film's composition; a dose converts or removes nearly all of the main solid within reach, so the amounts may depend on that assumed depth; the co-reactant by itself, from the clean face, goes on depositing its own metal"}, "°C": [150, 200, 250, 300, 350], "Ta in a cycle": [0.068, 2.5, 3.8, 8.5, 11, 14, 16], "Ta from the precursor alone": [0, 0.0076, 0, 0, 0, 0, 0], "atoms from AlH(CH3)2 alone, in one dose after a long exposure of the clean face": [0, 0, 0.27, 6.2, 54, 500, 4000], "atoms a nm² in a cycle with longer doses of AlH(CH3)2": {"175 °C": {"times as long": [1, 10], "Ta": [3.7, 5.3, 9.9], "Al": [1.1, 3.7, 30]}, "200 °C": {"times as long": [1, 10], "Ta": [3.8, 8.7, 15], "Al": [2.1, 26, 53]}}, "where_the_layer_swings_from_cycle_to_cycle_so_that_the_last_ones'_mean_is_given": "225 °C", "at_100_°C_where_the_cycles_give_no_growth": {"left_on_each_nm2": {"H*": 11, "AlH2(CH3)*": 8.6, "TaCl2*": 3.6}, "most_limiting_step": "TaCl* → Ta* + Cl*, in the dose and purge of AlH(CH3)2. Its barrier on the bare face is 0.91 eV. Made ten times faster both ways, it raises the growth a few cycles later from 0.068 to 0.13, the most of 19 tried that pile up no residue. Over the last 20 of 200 more cycles the mean growth is 0.13 with that haste, and 0.068 without. It makes a bare adatom, which real growth may not need."}}, "RPBE": {"outcomes": {"50 to 75 °C": "no growth of Al3Ta", "100 °C": "self-limited growth, off the film's composition", "125 °C": "self-limited growth, off the film's composition, with solid Ta2H (which is unstable to its elements at 300 °C, and so stands for an impure film) favoured", "150 °C": "no growth of Al3Ta, with solid Ta2H (which is unstable to its elements at 300 °C, and so stands for an impure film) favoured; a dose converts or removes nearly all of the main solid within reach, so the amounts may depend on that assumed depth", "175 °C": "growth, off the film's composition; a dose converts or removes nearly all of the main solid within reach, so the amounts may depend on that assumed depth; the co-reactant by itself, from the clean face, goes on depositing its own metal", "200 to 350 °C": "growth; a dose converts or removes nearly all of the main solid within reach, so the amounts may depend on that assumed depth; the co-reactant by itself, from the clean face, goes on depositing its own metal", "375 to 575 °C": "the cycles deposit an excess of the co-reactant's metal, off the film's composition; a dose converts or removes nearly all of the main solid within reach, so the amounts may depend on that assumed depth; the co-reactant by itself, from the clean face, goes on depositing its own metal", "600 to 650 °C": "the cycles deposit an excess of the co-reactant's metal; a dose converts or removes nearly all of the main solid within reach, so the amounts may depend on that assumed depth; the co-reactant by itself, from the clean face, goes on depositing its own metal"}, "°C": [150, 200, 250, 300, 350], "Ta in a cycle": [0.44, 0, 12, 16, 17], "Ta from the precursor alone": [0, 0, 0, 0, 0, 0, -0.037], "atoms from AlH(CH3)2 alone, in one dose after a long exposure of the clean face": [0, 0.12, 1.9, 2.5, 8.4, 40, 260], "still_changing_in_the_last_cycle": "75 °C", "at_75_°C_where_the_cycles_give_no_growth": {"left_on_each_nm2": {"H*": 9.5, "AlH2(CH3)*": 8.3, "TaCl2*": 2.2, "TaCl*": 1.8}, "most_limiting_step": "TaCl* → Ta* + Cl*, in the dose and purge of AlH(CH3)2. Its barrier on the bare face is 1.05 eV. Made ten times faster both ways, it raises the growth a few cycles later from 0.057 to 0.12, the most of 18 tried that pile up no residue. Over the last 20 of 200 more cycles the mean growth is 0.1 with that haste, and 0.049 without. It makes a bare adatom, which real growth may not need."}}, "rev-vdW-DF2, if every adsorbate crowds every other": {"50 to 100 °C": "no growth of Al3Ta", "125 °C": "self-limited growth, off the film's composition, with solid Ta2H (which is unstable to its elements at 300 °C, and so stands for an impure film) favoured", "150 to 200 °C": "self-limited growth, off the film's composition", "225 °C": "growth, off the film's composition; a dose converts or removes nearly all of the main solid within reach, so the amounts may depend on that assumed depth; the co-reactant by itself, from the clean face, goes on depositing its own metal", "250 to 325 °C": "growth; a dose converts or removes nearly all of the main solid within reach, so the amounts may depend on that assumed depth; the co-reactant by itself, from the clean face, goes on depositing its own metal", "350 to 650 °C": "the cycles deposit an excess of the co-reactant's metal, off the film's composition; a dose converts or removes nearly all of the main solid within reach, so the amounts may depend on that assumed depth; the co-reactant by itself, from the clean face, goes on depositing its own metal"}, "rev-vdW-DF2, if a metal atom can join or leave the film with one halogen, as at a kink": {"50 to 125 °C": "self-limited growth, off the film's composition, with solid Ta2H (which is unstable to its elements at 300 °C, and so stands for an impure film) favoured", "150 °C": "self-limited growth, off the film's composition, with solid TaC favoured", "175 °C": "self-limited growth, off the film's composition, with solid Ta2H (which is unstable to its elements at 300 °C, and so stands for an impure film) favoured; a dose converts or removes nearly all of the main solid within reach, so the amounts may depend on that assumed depth", "200 °C": "growth, off the film's composition; a dose converts or removes nearly all of the main solid within reach, so the amounts may depend on that assumed depth; the co-reactant by itself, from the clean face, goes on depositing its own metal", "225 to 250 °C": "growth; a dose converts or removes nearly all of the main solid within reach, so the amounts may depend on that assumed depth; the co-reactant by itself, from the clean face, goes on depositing its own metal", "275 to 400 °C": "the cycles deposit an excess of the co-reactant's metal, off the film's composition; a dose converts or removes nearly all of the main solid within reach, so the amounts may depend on that assumed depth; the co-reactant by itself, from the clean face, goes on depositing its own metal", "425 to 650 °C": "the cycles deposit an excess of the co-reactant's metal; a dose converts or removes nearly all of the main solid within reach, so the amounts may depend on that assumed depth; the co-reactant by itself, from the clean face, goes on depositing its own metal"}}, "one_simulated_cycle": {"about": "Cycle 17 of rev-vdW-DF2's simulation at 150 °C, on each nm². Only the largest amounts are given.", "doses": [{"dose": "TaCl5", "gases_given_off_less_taken_up": {"TaCl5(g)": -9.9, "TaCl4(g)": 8.4, "H2(g)": 6.0, "Al(CH3)Cl2(g)": 3.6, "Al(CH3)2Cl(g)": 0.36, "AlH(CH3)Cl(g)": 0.091, "Al(CH3)3(g)": 0.068}, "left_after_its_purge": {"H*": 6.9, "TaCl2*": 3.3, "Al(CH3)Cl2*": 2.1, "AlCl3*": 0.37, "AlH2(CH3)*": 0.2, "TaCl3*": 0.18}, "change_in_solids": {"Ta(s)": 0.15, "Ta2Al(s)": 0.086, "Al3Ta(s)": -0.037}}, {"dose": "AlH(CH3)2", "gases_given_off_less_taken_up": {"Al(CH3)3(g)": 8.5, "[AlH(CH3)2]2(g)": -8.3, "AlH(CH3)2(g)": -5.2, "Al(CH3)2Cl(g)": 5.1, "H2(g)": 3.0, "AlH(CH3)Cl(g)": 2.2, "AlH2(CH3)(g)": 0.75}, "left_after_its_purge": {"AlH2(CH3)*": 6.8, "H*": 5.8, "TaCl2*": 2.3, "AlH(CH3)Cl*": 0.11, "CH3*": 0.094}, "change_in_solids": {"Ta2Al(s)": 0.65, "Ta(s)": -0.14, "Al3Ta(s)": 0.042}}]}, "simulated_window_up_to_400_°C": {"rev-vdW-DF2": "none", "r²SCAN+rVV10": "none", "optB88-vdW": "none", "RPBE": "none", "agreement": "No functional has one.", "rev-vdW-DF2, if every adsorbate crowds every other": "none", "rev-vdW-DF2, if a metal atom can join or leave the film with one halogen, as at a kink": "none", "self-limited growth, without the window's other conditions": {"rev-vdW-DF2": "125 to 150 °C", "r²SCAN+rVV10": "none", "optB88-vdW": "125 to 175 °C", "RPBE": "100 to 125 °C"}}}